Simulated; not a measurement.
{"material": "amorphous SiO₂/largely crystalline HfO₂ with an oxide layer of 50% Dy and 50% Pa", "family": "dipole layers between amorphous silica and largely crystalline hafnia", "design": {"dopant": "Dy", "codopant": "Pa", "share": 50}, "added_cations_1e14_per_cm2": {"Dy": 3.63, "Pa": 3.63}, "method": "Learned potentials made this structure. NEP89 quenched the two films, and PET-MAD relaxed them, and then, with every mass set to 25 u, melted the middle of the stack at 5000 K, held it at 3200 K for 4.5 ps, cooled it to 1400 K in 9 ps and then to 100 K, and relaxed it. r²SCAN in our DFT code at 500 eV (PAW, Γ point, dipole correction) then relaxed it for up to 12 steps, towards 0.12 eV/Å. Atoms tagged 0 stayed where the potentials put them, and those tagged 2 moved as one body. The undoped stacks' and crystalline oxides' values were calculated beforehand in our DFT code, with the same PAW files. A threshold shift is the vacuum step of a blank, which is the same stack with a layer of HfO₂, less this stack's. The learned potential is poor for open 4f shells, so it melted Y in place of Dy, and only the DFT relaxation tells the two apart. There Dy is trivalent, with its 4f electrons held in the core, so their levels are left out of the gap.", "check_against_measurements": "This method missed its check: for six elements, differences between mean shifts were 0.32 V off, where 0.25 was allowed and predicting no change gives 0.44. That supports a large change's direction, and not its size. The other quantities are unchecked. Measured with Dy alone, in other stacks: about −0.25 V from a 1 nm cap, of which an unknown share reached the interface (Van Elshocht et al., Journal of Vacuum Science and Technology B 27, 209, 2009). No measured shift was compared for Pa.", "limits": "There is no silicon channel, gate metal or fixed charge, and the layer was put at the interface by hand. The potentials have no explicit long-range electrostatics. PET-MAD's energies favour large dipoles more than r²SCAN's do, so it probably exaggerates differences between layers. The slab's free faces can set its gap. The melt's height is fixed by an assumed volume for each oxide, which the added thickness mostly repeats.", "note": "This is one small glass. Its step scatters from glass to glass by 0.6 to 1.2 V, depending on the layer, so only the mean of many is a prediction. A state's shares are as our DFT code divides it among the atoms, and another division would give other shares.", "caution": "Some of these results are doubtful; see the notes after them.", "zero_of_the_shifts": "The blank only adds HfO₂ to HfO₂, which should shift nothing, yet its vacuum step lies 0.26 ± 0.05 V from that of the stack with no layer, for an unknown cause. So the zero of these shifts is unsure by about that much, and those from the blank were mostly more negative than the measured ones. This layer's mean shift is negative from the blank and positive from the stack with no layer, so the calculation doesn't show which way it moves a threshold.", "threshold_shift_of_all_cells_V": {"mean": -0.192, "standard_error": 0.068, "cells": 128, "mean_from_the_stack_with_no_layer": 0.073}, "r2SCAN": {"vacuum_step_hafnia_less_silica_eV": -1.132, "slab_gap_eV": 3.064, "highest_filled_state_shares": {"O": 0.95, "Si": 0.0, "Hf": 0.04, "Dy": 0.0, "Pa": 0.0}, "lowest_empty_state_shares": {"O": 0.09, "Si": 0.0, "Hf": 0.0, "Dy": 0.0, "Pa": 0.9}, "threshold_shift_V": -0.49, "largest_force_left_eV_per_angstrom": 0.119, "dopants": {"Dy": {"effective_coordination_number": 5.24, "oxygen_bond_angstrom": 2.26, "share_of_its_oxygens_on_Si": 0.32, "share_of_its_oxygens_on_Hf": 0.47}, "Pa": {"effective_coordination_number": 4.93, "oxygen_bond_angstrom": 2.16, "share_of_its_oxygens_on_Si": 0.19, "share_of_its_oxygens_on_Hf": 0.44}}, "Si_O_Si_bridges": 44, "oxygens_on_one_Si": 8, "O_O_bonds": 0}, "structure_from_the_learned_potentials": {"cell_angstrom": [10.5, 10.5, 29.0], "elements": "O Si O Si O O O Si Si Si Si O O O O O O O Si O O O O O O O O Si Si O O O Si Si Si Si O O O O O Si O Si Si O O Si O O O Si Si Si O O Si O O O O O O O O O O Si Si O O Si O O O O Hf O Hf O Hf O O O O O O O Hf O O O O Hf O Hf Hf Hf Hf Hf O O O O O O O O Hf Hf O O O O O O O O Hf Hf O O Hf O Hf O O Hf O Hf O Hf O O Hf O Hf O Hf Hf O Hf O O Dy O O Pa Pa O O O O O O O O Dy Pa O Pa O O Dy O O O Dy", "tags": "111000110111011110001100110111010010110011110001111000000001000001000001122112111111121221121221221122221211112111222112122222222112112122121122111111111111111111111111", "positions_angstrom": [[9.186, 7.242, 11.667], [7.041, 2.318, 15.035], [8.473, 1.341, 9.807], [8.991, 2.382, 6.145], [5.299, 9.043, 7.044], [9.316, 6.219, 5.059], [5.844, 1.291, 14.654], [8.748, 1.085, 11.378], [4.609, 7.704, 7.627], [1.938, 5.556, 10.859], [7.291, 3.612, 12.349], [10.192, 1.684, 11.821], [9.418, 9.768, 7.406], [8.528, 4.642, 12.052], [7.013, 5.419, 9.445], [1.989, 6.964, 10.069], [4.491, 4.941, 9.36], [3.86, 3.095, 7.932], [1.38, 1.75, 6.504], [6.755, 5.609, 5.051], [6.584, 3.082, 16.389], [4.337, 7.877, 9.224], [10.026, 8.776, 5.058], [5.055, 3.831, 5.792], [3.612, 8.048, 11.782], [8.677, 9.972, 11.61], [8.08, 2.36, 7.499], [5.914, 4.31, 9.84], [9.516, 5.69, 11.3], [1.104, 2.794, 16.488], [10.437, 7.407, 7.257], [6.884, 3.647, 13.947], [5.292, 5.45, 5.725], [2.692, 6.386, 6.076], [2.52, 0.593, 9.226], [8.342, 5.941, 8.685], [6.028, 4.1, 11.457], [9.542, 5.532, 9.669], [0.071, 2.704, 6.417], [8.96, 0.892, 5.44], [2.068, 4.38, 9.712], [3.064, 8.196, 10.232], [0.547, 5.264, 11.656], [9.775, 8.761, 11.32], [9.948, 10.167, 5.908], [8.339, 5.241, 7.244], [8.464, 3.611, 5.226], [7.334, 1.694, 8.737], [6.277, 2.829, 9.241], [7.649, 2.041, 12.121], [8.517, 1.75, 15.036], [4.161, 2.634, 6.41], [5.199, 0.071, 7.559], [8.218, 5.172, 5.625], [0.951, 0.298, 5.906], [2.693, 2.35, 5.738], [10.4, 7.28, 5.626], [2.547, 5.174, 7.169], [3.906, 0.121, 8.537], [10.136, 8.763, 9.72], [8.208, 7.57, 8.526], [5.4, 6.366, 7.092], [3.919, 6.022, 5.042], [6.625, 0.3, 8.267], [1.715, 1.569, 8.067], [2.442, 1.492, 10.561], [4.995, 1.237, 6.433], [9.597, 8.398, 8.256], [3.162, 4.442, 8.497], [3.12, 7.67, 6.97], [1.366, 6.71, 5.224], [3.595, 6.817, 12.929], [3.542, 1.989, 13.108], [1.816, 9.739, 23.954], [1.817, 6.241, 23.958], [2.507, 1.04, 18.303], [4.006, 4.522, 19.774], [1.814, 2.738, 23.954], [6.496, 9.848, 18.499], [0.095, 6.324, 20.305], [3.93, 1.052, 19.816], [2.791, 6.176, 20.039], [0.101, 2.608, 20.251], [8.089, 6.349, 19.966], [5.247, 1.106, 18.324], [4.221, 4.491, 21.945], [7.042, 6.358, 16.426], [9.471, 4.497, 21.944], [2.967, 7.99, 23.53], [5.359, 9.736, 20.208], [0.12, 9.743, 20.225], [9.474, 7.989, 21.945], [5.358, 6.229, 20.288], [2.964, 0.989, 23.527], [6.742, 0.992, 22.141], [1.249, 6.209, 18.626], [0.381, 9.739, 22.425], [5.632, 6.241, 22.429], [3.938, 7.906, 19.868], [9.169, 8.101, 19.855], [9.468, 0.996, 21.942], [1.496, 4.491, 22.14], [9.507, 9.743, 23.893], [9.505, 2.743, 23.894], [7.844, 8.189, 18.126], [9.509, 6.241, 23.9], [10.486, 7.984, 18.256], [5.294, 4.591, 18.217], [1.481, 9.735, 18.473], [9.125, 4.488, 19.87], [6.746, 4.492, 22.139], [3.67, 9.745, 14.38], [10.487, 0.863, 18.135], [1.354, 3.778, 13.888], [4.217, 0.99, 21.944], [7.068, 6.24, 23.958], [4.258, 9.742, 23.902], [2.492, 4.528, 18.059], [6.623, 2.768, 18.494], [8.213, 0.991, 23.526], [2.574, 7.878, 18.231], [4.258, 6.238, 23.898], [8.217, 7.99, 23.529], [1.501, 7.99, 22.138], [2.964, 4.488, 23.528], [7.065, 2.743, 23.956], [6.748, 7.989, 22.14], [5.628, 2.742, 22.428], [7.067, 9.739, 23.955], [9.18, 0.955, 19.77], [3.804, 3.396, 15.478], [5.629, 9.74, 22.429], [7.793, 4.494, 18.353], [8.02, 9.782, 20.067], [0.378, 2.741, 22.425], [8.077, 2.681, 20.014], [8.215, 4.491, 23.528], [1.492, 0.99, 22.138], [1.323, 2.752, 18.574], [0.38, 6.242, 22.429], [5.371, 2.814, 20.244], [6.656, 6.227, 18.474], [4.223, 7.996, 21.947], [4.255, 2.74, 23.897], [5.622, 5.051, 15.412], [9.998, 9.213, 15.436], [5.382, 9.634, 16.584], [3.982, 8.233, 16.235], [2.041, 4.625, 15.708], [3.803, 6.168, 16.264], [2.151, 9.622, 16.459], [5.216, 7.844, 18.3], [0.046, 4.488, 18.507], [2.862, 9.704, 19.965], [0.545, 9.05, 12.222], [1.396, 0.894, 14.237], [3.071, 5.509, 12.024], [9.212, 7.53, 16.466], [3.781, 1.157, 15.052], [2.24, 9.555, 9.832], [1.632, 2.249, 12.418], [2.464, 7.165, 14.087], [2.84, 2.839, 19.992], [1.355, 9.093, 14.153], [0.655, 6.105, 16.432], [7.753, 0.962, 18.165], [4.926, 6.454, 13.762], [10.261, 0.977, 15.862]]}, "structure_after_r2SCAN": {"cell_angstrom": [10.5, 10.5, 29.0], "elements": "O Si O Si O O O Si Si Si Si O O O O O O O Si O O O O O O O O Si Si O O O Si Si Si Si O O O O O Si O Si Si O O Si O O O Si Si Si O O Si O O O O O O O O O O Si Si O O Si O O O O Hf O Hf O Hf O O O O O O O Hf O O O O Hf O Hf Hf Hf Hf Hf O O O O O O O O Hf Hf O O O O O O O O Hf Hf O O Hf O Hf O O Hf O Hf O Hf O O Hf O Hf O Hf Hf O Hf O O Dy O O Pa Pa O O O O O O O O Dy Pa O Pa O O Dy O O O Dy", "tags": "111000110111011110001100110111010010110011110001111000000001000001000001122112111111121221121221221122221211112111222112122222222112112122121122111111111111111111111111", "positions_angstrom": [[9.098, 7.285, 11.621], [7.15, 2.416, 14.886], [8.508, 1.329, 9.773], [8.991, 2.382, 6.145], [5.299, 9.043, 7.044], [9.316, 6.219, 5.059], [5.967, 1.374, 14.521], [8.839, 1.13, 11.338], [4.609, 7.704, 7.627], [1.949, 5.636, 10.814], [7.342, 3.659, 12.261], [10.307, 1.702, 11.718], [9.418, 9.768, 7.406], [8.573, 4.681, 11.973], [7.023, 5.41, 9.439], [1.999, 7.007, 9.978], [4.495, 4.944, 9.344], [3.86, 3.095, 7.932], [1.38, 1.75, 6.504], [6.755, 5.609, 5.051], [6.692, 3.186, 16.227], [4.347, 7.899, 9.217], [10.026, 8.776, 5.058], [5.055, 3.831, 5.792], [3.605, 8.135, 11.719], [8.742, 10.026, 11.636], [8.08, 2.36, 7.499], [5.919, 4.305, 9.81], [9.53, 5.762, 11.249], [1.179, 2.958, 16.282], [10.437, 7.407, 7.257], [6.958, 3.751, 13.846], [5.292, 5.45, 5.725], [2.692, 6.386, 6.076], [2.524, 0.603, 9.194], [8.342, 5.941, 8.685], [6.034, 4.105, 11.424], [9.579, 5.556, 9.63], [0.071, 2.704, 6.417], [8.96, 0.892, 5.44], [2.068, 4.402, 9.723], [3.052, 8.245, 10.175], [0.567, 5.422, 11.634], [9.767, 8.776, 11.297], [9.948, 10.167, 5.908], [8.339, 5.241, 7.244], [8.464, 3.611, 5.226], [7.343, 1.686, 8.732], [6.281, 2.82, 9.229], [7.738, 2.101, 12.06], [8.636, 1.886, 14.846], [4.161, 2.634, 6.41], [5.199, 0.071, 7.559], [8.218, 5.172, 5.625], [0.951, 0.298, 5.906], [2.693, 2.35, 5.738], [10.4, 7.28, 5.626], [2.547, 5.174, 7.169], [3.906, 0.121, 8.537], [10.13, 8.787, 9.706], [8.208, 7.57, 8.526], [5.4, 6.366, 7.092], [3.919, 6.022, 5.042], [6.625, 0.3, 8.267], [1.715, 1.569, 8.067], [2.537, 1.532, 10.508], [4.995, 1.237, 6.433], [9.597, 8.398, 8.256], [3.162, 4.442, 8.497], [3.12, 7.67, 6.97], [1.366, 6.71, 5.224], [3.665, 6.897, 12.839], [3.652, 2.027, 13.047], [1.907, 9.928, 23.698], [1.908, 6.43, 23.703], [2.633, 1.219, 18.053], [4.107, 4.699, 19.515], [1.905, 2.927, 23.699], [6.602, 10.035, 18.261], [0.195, 6.521, 20.048], [4.03, 1.236, 19.577], [2.9, 6.355, 19.791], [0.198, 2.778, 20.002], [8.198, 6.546, 19.712], [5.38, 1.301, 18.124], [4.312, 4.68, 21.689], [7.104, 6.528, 16.195], [9.561, 4.686, 21.688], [3.057, 8.179, 23.274], [5.459, 9.9, 19.95], [0.22, 9.919, 19.969], [9.565, 8.178, 21.689], [5.461, 6.419, 20.017], [3.054, 1.178, 23.271], [6.832, 1.181, 21.886], [1.359, 6.392, 18.392], [0.471, 9.928, 22.169], [5.722, 6.43, 22.173], [4.061, 8.087, 19.621], [9.279, 8.291, 19.6], [9.558, 1.184, 21.686], [1.587, 4.68, 21.884], [9.598, 9.932, 23.637], [9.596, 2.932, 23.639], [7.968, 8.383, 17.857], [9.6, 6.43, 23.645], [10.61, 8.155, 18.004], [5.41, 4.776, 17.946], [1.595, 9.914, 18.241], [9.235, 4.675, 19.624], [6.836, 4.681, 21.883], [3.783, 9.812, 14.2], [10.614, 1.024, 17.91], [1.438, 3.884, 13.704], [4.308, 1.179, 21.689], [7.159, 6.429, 23.702], [4.349, 9.931, 23.647], [2.598, 4.683, 17.825], [6.743, 2.943, 18.297], [8.303, 1.18, 23.271], [2.716, 8.052, 17.979], [4.349, 6.427, 23.642], [8.308, 8.179, 23.273], [1.592, 8.179, 21.883], [3.054, 4.677, 23.273], [7.155, 2.932, 23.7], [6.839, 8.178, 21.885], [5.718, 2.931, 22.173], [7.158, 9.928, 23.699], [9.282, 1.132, 19.53], [3.872, 3.492, 15.356], [5.72, 9.929, 22.174], [7.908, 4.681, 18.111], [8.109, 9.962, 19.818], [0.469, 2.93, 22.17], [8.184, 2.862, 19.784], [8.306, 4.68, 23.272], [1.583, 1.179, 21.882], [1.425, 2.917, 18.358], [0.471, 6.431, 22.173], [5.462, 3.025, 20.001], [6.775, 6.409, 18.239], [4.314, 8.185, 21.692], [4.345, 2.929, 23.641], [5.698, 5.11, 15.324], [10.134, 9.376, 15.264], [5.272, 9.92, 16.388], [4.086, 8.312, 16.048], [2.142, 4.75, 15.526], [3.898, 6.268, 16.094], [2.289, 9.794, 16.239], [5.344, 8.043, 18.026], [0.167, 4.664, 18.282], [2.966, 9.881, 19.724], [0.579, 8.928, 12.156], [1.511, 0.998, 14.067], [3.11, 5.598, 11.948], [9.338, 7.664, 16.218], [3.924, 1.194, 14.959], [2.197, 9.582, 9.78], [1.752, 2.348, 12.313], [2.569, 7.257, 14.023], [2.937, 3.018, 19.761], [1.482, 9.211, 14.016], [0.777, 6.27, 16.23], [7.877, 1.134, 17.92], [5.01, 6.524, 13.63], [10.386, 1.124, 15.668]]}, "notes_on_the_results": {"known_limit": "Where our DFT code holds a lanthanide's 4f shell in the core, it uses pslibrary's PAW files with an added f projector. That projector was set by agreement with VASP, so a repeat in VASP isn't wholly independent. "}, "run_times": ["melt and quench of 2 cells with the learned potential PET-MAD, 64 runs (168 atoms): 2,068 to 5,717 s each on 4 vCPUs (AMD EPYC, Intel Xeon).", "r²SCAN relaxation in our DFT code, 128 runs (168 atoms): 324 to 1,745 s each on 16 vCPUs (AMD EPYC, Intel Xeon).", "HSE06 single point in our DFT code, 4 runs (168 atoms): 558 to 1,203 s each on 16 vCPUs (AMD EPYC, Intel Xeon)."]}